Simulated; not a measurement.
{"formula": "SrCaV(PO4)2", "space_group": "P-1", "property": "effective masses", "method": {"name": "r²SCAN+U without spin–orbit coupling or phonons, as the bare bands' conductivity masses, averaged over each edge's carriers at 300 K", "program": "The DFT code and BoltzTraP2 26.3.1"}, "notes": ["A carrier's mass is the harmonic mean over directions.", "The distance to the next band is the least at one k-point, among the states within 0.1 eV of the edge.", "The moments are held in their order, which a real crystal may have lost at 300 K. Another order, even of nearly the same energy, can halve or double a heavy mass.", "Values are capped at 50 mₑ. A heavier mass is only rough, and the interpolation's noise can make it far too light.", "These masses can depend strongly on the U, and with the same U two codes differed by a quarter in one of our tests. Real carriers in such a crystal may hop as small polarons, which are left out.", "The remaining notes are on the crystal's structure and ground state.", "In our tests on oxides, the gap in r²SCAN with a U missed measured ones by 0.5 eV on average, and was about as often too wide as too narrow.", "r²SCAN+U can choose the wrong magnetic order, or give one to a crystal that really has none."], "caution": "Some of these results are doubtful; see the notes after them.", "values": {"electron_mass_mₑ": 0.74, "electron_masses_by_direction_mₑ": {"at 23° from [1−10]": 0.57, "at 8° from the normal to the ab plane": 0.83, "at 14° from [110]": 0.88}, "electron_density_of_states_mass_mₑ": 0.7, "effective_density_of_conduction_states_at_300_K_per_cm3": 1.5e+19, "distance_to_the_next_conduction_band_of_its_spin_eV": 0.27, "hole_mass_mₑ": "over 50", "hole_masses_by_direction_mₑ": {"at 26° from the normal to the bc plane": "over 50", "at 17° from [1−11]": "over 50", "at 12° from [1−1−1]": "over 50"}, "hole_density_of_states_mass_mₑ": 30, "effective_density_of_valence_states_at_300_K_per_cm3": 4.1e+21, "distance_to_the_next_valence_band_of_its_spin_eV": 0.0}, "structure": {"cell": {"a": 5.669, "b": 6.832, "c": 9.48, "alpha": 109.39, "beta": 101.53, "gamma": 97.84}, "sites": [["Sr", "2i", 0.2256, 0.1981, 0.4365], ["Ca", "2i", 0.5218, 0.4288, 0.1664], ["V", "2i", 0.1438, 0.8541, 0.0612], ["P", "2i", 0.1236, 0.5856, 0.2795], ["P", "2i", 0.3457, 0.032, 0.7976], ["O", "2i", 0.0965, 0.4178, 0.1162], ["O", "2i", 0.1004, 0.4602, 0.6597], ["O", "2i", 0.1386, 0.965, 0.8693], ["O", "2i", 0.1563, 0.8061, 0.2689], ["O", "2i", 0.2384, 0.0165, 0.6341], ["O", "2i", 0.361, 0.5649, 0.3821], ["O", "2i", 0.4605, 0.1094, 0.1998], ["O", "2i", 0.4975, 0.2597, 0.9088]], "relaxed_in": "r²SCAN+U (U = 1 eV on V)", "starting_structure": "a calculated one from the Materials Project"}, "ground_state": {"method": "r²SCAN+U", "program": "dft", "energy_above_hull_meV_per_atom": 29, "magnetic_order": "antiferromagnetic"}, "notes_on_the_results": {"notes": ["Holes: 820 mₑ at 26° from the normal to the bc plane, 2100 at 17° from [1−11] and 3700 at 12° from [1−1−1], with a harmonic mean of 1500. Their density-of-states mass, with all bands and valleys, is 29.9 mₑ. At the edge's own wavevector, the next band of its spin lies 0.02 eV lower. Among the states within 0.1 eV of the edge, that vertical distance falls to zero.", "The magnetic cell is twice as large as the crystal's primitive cell. That folds the bands, so the next band can be the same one, brought from another wavevector."], "on_the_method": {"known_error": "We have no test on magnets or on bands as narrow as its holes', whose masses depend strongly on the functional and the U, and whose real carriers often hop as small polarons."}}, "run_times": {"this_property": ["r²SCAN+U single point with band energies, 5 runs (52 atoms, 72 k-points, spin-polarised): from 2.1 min (bands at 50 k-points) to 5.5 min (bands at 320 k-points) on 16 vCPUs (AMD EPYC), summing to 21 min.", "BoltzTraP2, band interpolation and Boltzmann transport (52 atoms, 16 bands, 296 irreducible k-points): 5 s on 4 vCPUs (AMD EPYC).", "Together these used 5.7 vCPU-hours."]}}